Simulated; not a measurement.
{"material": "amorphous SiO₂/largely crystalline HfO₂ with an oxide layer of 75% Y and 25% Nb", "family": "dipole layers between amorphous silica and largely crystalline hafnia", "design": {"dopant": "Nb", "codopant": "Y", "share": 75}, "added_cations_1e14_per_cm2": {"Nb": 1.81, "Y": 5.44}, "method": "Learned potentials made this structure. NEP89 quenched the two films, and PET-MAD relaxed them, and then, with every mass set to 25 u, melted the middle of the stack at 5000 K, held it at 3200 K for 4.5 ps, cooled it to 1400 K in 9 ps and then to 100 K, and relaxed it. r²SCAN at 500 eV (PAW, Γ point, dipole correction) then relaxed it for up to 12 steps, towards 0.12 eV/Å. Atoms tagged 0 stayed where the potentials put them, and those tagged 2 moved as one body. The undoped stacks' and crystalline oxides' values were calculated beforehand in the DFT code, with the same PAW files. A threshold shift is the vacuum step of a blank, which is the same stack with a layer of HfO₂, less this stack's.", "check_against_measurements": "This method missed its check: for six elements, differences between mean shifts were 0.32 V off, where 0.25 was allowed and predicting no change gives 0.44. That supports a large change's direction, and not its size. The other quantities are unchecked. No measured shift was compared for Nb. Measured with Y alone, in other stacks: −0.14 V for 0.1 nm of its oxide, and −0.22 V for 0.7 nm (Zheng et al., IEEE Transactions on Electron Devices, 2022).", "limits": "There is no silicon channel, gate metal or fixed charge, and the layer was put at the interface by hand. The potentials have no explicit long-range electrostatics. PET-MAD's energies favour large dipoles more than r²SCAN's do, so it probably exaggerates differences between layers. The slab's free faces can set its gap. The melt's height is fixed by an assumed volume for each oxide, which the added thickness mostly repeats.", "note": "This is one small glass. Its step scatters from glass to glass by 0.6 to 1.2 V, depending on the layer, so only the mean of many is a prediction. A state's shares are as the DFT code divides it among the atoms, and another division would give other shares.", "zero_of_the_shifts": "The blank only adds HfO₂ to HfO₂, which should shift nothing, yet its vacuum step lies 0.26 ± 0.05 V from that of the stack with no layer, for an unknown cause. So the zero of these shifts is unsure by about that much, and those from the blank were mostly more negative than the measured ones.", "threshold_shift_of_all_cells_V": {"mean": -0.374, "standard_error": 0.071, "cells": 128, "mean_from_the_stack_with_no_layer": -0.109}, "r2SCAN": {"vacuum_step_hafnia_less_silica_eV": -1.677, "slab_gap_eV": 3.685, "highest_filled_state_shares": {"Si": 0.01, "O": 0.94, "Hf": 0.04, "Nb": 0.0, "Y": 0.01}, "lowest_empty_state_shares": {"Si": 0.0, "O": 0.35, "Hf": 0.03, "Nb": 0.59, "Y": 0.03}, "threshold_shift_V": 0.273, "largest_force_left_eV_per_angstrom": 0.106, "dopants": {"Nb": {"effective_coordination_number": 4.58, "oxygen_bond_angstrom": 1.908, "share_of_its_oxygens_on_Si": 0.4, "share_of_its_oxygens_on_Hf": 0.4}, "Y": {"effective_coordination_number": 5.39, "oxygen_bond_angstrom": 2.273, "share_of_its_oxygens_on_Si": 0.25, "share_of_its_oxygens_on_Hf": 0.67}}, "Si_O_Si_bridges": 43, "oxygens_on_one_Si": 10, "O_O_bonds": 0}, "structure_from_the_learned_potentials": {"cell_angstrom": [10.5, 10.5, 29.0], "elements": "Si O Si O O Si Si O Si O O O O Si O Si O O O O Si O Si O O Si Si Si O O O O Si O O Si O O O Si O O O Si O Si O O O O O O O Si Si O O O O O O O Si Si Si O Si O O Si O O O Hf O O O Hf Hf O Hf O O O O O O O O O O Hf O O O Hf O O O Hf O O O O O Hf O O O Hf O Hf O Hf Hf O Hf O O O O O Hf Hf O Hf Hf O O O Hf O Hf Hf O O Hf O O O Hf O Hf Hf O Nb O O O O O O Y Y Y Y Nb O Y O O O Y O O O", "tags": "0000110001101111111110100001111010101101010011010100110011100000000011001221112122121221222111111121221122212212212212111222111122122112212221111111111111111111111111", "positions_angstrom": [[4.75, 7.036, 8.515], [2.42, 5.132, 5.769], [0.911, 1.338, 6.034], [9.968, 1.146, 5.265], [8.13, 0.731, 11.94], [7.236, 5.569, 9.152], [4.015, 5.354, 6.147], [6.361, 6.863, 8.725], [9.177, 10.267, 5.698], [10.049, 7.513, 9.432], [6.356, 3.706, 12.687], [8.077, 5.046, 7.868], [3.842, 4.411, 12.451], [0.975, 1.665, 13.445], [6.881, 1.532, 9.71], [9.456, 8.353, 12.64], [4.149, 7.464, 9.961], [7.825, 8.628, 12.358], [3.963, 1.936, 11.379], [1.86, 8.705, 9.704], [1.57, 4.79, 9.258], [4.184, 5.686, 7.756], [2.987, 8.25, 10.831], [8.884, 2.545, 7.98], [4.571, 6.675, 5.359], [6.017, 2.934, 6.122], [1.333, 4.062, 6.363], [4.419, 0.429, 10.912], [9.93, 6.895, 12.024], [5.202, 8.359, 15.29], [9.247, 9.616, 18.066], [9.097, 10.41, 7.338], [9.75, 6.322, 10.501], [2.568, 8.235, 5.378], [1.623, 0.255, 13.885], [8.727, 3.839, 7.006], [10.122, 9.489, 11.672], [4.609, 0.53, 9.308], [7.56, 3.459, 5.917], [7.114, 10.082, 12.515], [10.188, 4.301, 6.369], [6.837, 10.258, 14.091], [1.618, 2.688, 5.528], [0.97, 7.788, 8.731], [1.807, 6.335, 8.771], [9.655, 0.49, 11.34], [4.386, 8.223, 7.455], [0.058, 1.521, 12.129], [6.209, 0.022, 7.374], [9.731, 0.735, 9.756], [0.701, 8.116, 7.196], [10.209, 9.089, 5.177], [0.151, 5.017, 10.077], [3.005, 3.234, 11.691], [6.171, 10.5, 5.744], [0.667, 1.459, 7.634], [8.189, 6.024, 10.357], [2.458, 3.957, 10.35], [3.4, 9.762, 11.352], [5.818, 1.536, 5.282], [7.659, 10.104, 5.168], [1.819, 3.884, 7.884], [4.148, 8.184, 5.832], [5.887, 1.155, 8.483], [1.2, 8.951, 5.892], [4.926, 4.071, 5.729], [9.696, 1.158, 8.224], [5.078, 9.391, 5.242], [8.729, 3.342, 11.059], [5.024, 4.085, 13.566], [1.77, 10.483, 5.904], [5.759, 2.565, 7.692], [4.304, 7.711, 19.983], [4.424, 2.532, 23.408], [0.424, 9.536, 21.82], [6.824, 4.302, 20.14], [4.283, 0.894, 19.89], [5.296, 9.609, 19.767], [7.09, 7.782, 22.305], [7.1, 6.13, 18.278], [4.427, 6.031, 23.407], [3.281, 0.783, 23.83], [4.336, 6.32, 17.776], [5.723, 7.781, 23.777], [1.588, 6.145, 18.22], [0.426, 6.034, 21.819], [5.675, 9.535, 21.821], [6.706, 4.309, 16.462], [0.471, 4.282, 23.774], [8.2, 2.532, 22.016], [8.203, 6.032, 22.014], [0.355, 3.496, 16.26], [6.827, 7.884, 20.157], [9.579, 0.805, 19.937], [4.33, 4.386, 19.698], [5.54, 6.028, 19.703], [4.87, 5.516, 14.394], [1.567, 0.766, 19.831], [8.531, 4.282, 23.827], [0.35, 5.939, 19.763], [5.672, 2.533, 21.821], [3.283, 7.783, 23.829], [1.283, 9.074, 17.992], [1.602, 7.834, 20.214], [0.421, 2.531, 21.817], [9.676, 2.531, 23.404], [3.28, 4.283, 23.832], [1.88, 4.644, 15.776], [5.722, 4.281, 23.777], [9.679, 9.531, 23.408], [1.399, 2.716, 17.908], [9.675, 6.031, 23.405], [0.474, 0.783, 23.776], [8.023, 4.188, 18.06], [1.839, 4.282, 22.304], [2.953, 9.533, 22.017], [2.88, 0.842, 18.179], [5.675, 6.032, 21.82], [5.023, 0.255, 16.148], [6.608, 9.586, 18.182], [1.553, 4.213, 20.164], [8.533, 0.784, 23.832], [4.426, 9.533, 23.406], [7.089, 0.782, 22.306], [9.559, 4.417, 19.553], [0.186, 9.505, 19.612], [7.96, 8.001, 18.45], [6.826, 0.72, 20.179], [2.95, 2.533, 22.019], [2.953, 6.031, 22.017], [5.37, 2.619, 19.741], [5.723, 0.784, 23.779], [1.839, 0.782, 22.302], [2.841, 7.771, 18.54], [2.281, 8.119, 15.2], [8.201, 9.533, 22.023], [1.841, 7.782, 22.303], [9.326, 2.42, 17.968], [8.532, 7.78, 23.831], [0.473, 7.784, 23.775], [7.088, 4.282, 22.303], [9.603, 7.579, 19.56], [8.084, 0.808, 18.498], [0.181, 2.567, 19.619], [7.592, 0.738, 16.434], [7.072, 3.009, 10.993], [9.862, 8.552, 14.172], [1.992, 2.813, 12.87], [4.148, 2.461, 17.844], [6.367, 4.356, 9.821], [3.841, 9.527, 18.276], [2.652, 7.387, 12.152], [5.842, 2.296, 16.232], [2.715, 6.297, 14.05], [0.602, 9.423, 15.739], [5.954, 6.352, 16.159], [6.562, 9.632, 15.883], [0.15, 2.292, 14.712], [2.942, 4.421, 17.96], [5.73, 10.459, 11.765], [9.444, 4.754, 16.747], [2.262, 0.366, 16.365], [3.515, 9.926, 14.791], [4.712, 2.845, 14.516], [6.79, 2.477, 18.315], [7.551, 7.989, 16.408]]}, "structure_after_r2SCAN": {"cell_angstrom": [10.5, 10.5, 29.0], "elements": "Si O Si O O Si Si O Si O O O O Si O Si O O O O Si O Si O O Si Si Si O O O O Si O O Si O O O Si O O O Si O Si O O O O O O O Si Si O O O O O O O Si Si Si O Si O O Si O O O Hf O O O Hf Hf O Hf O O O O O O O O O O Hf O O O Hf O O O Hf O O O O O Hf O O O Hf O Hf O Hf Hf O Hf O O O O O Hf Hf O Hf Hf O O O Hf O Hf Hf O O Hf O O O Hf O Hf Hf O Nb O O O O O O Y Y Y Y Nb O Y O O O Y O O O", "tags": "0000110001101111111110100001111010101101010011010100110011100000000011001221112122121221222111111121221122212212212212111222111122122112212221111111111111111111111111", "positions_angstrom": [[4.75, 7.036, 8.515], [2.42, 5.132, 5.769], [0.911, 1.338, 6.034], [9.968, 1.146, 5.265], [8.216, 0.831, 11.905], [7.248, 5.574, 9.152], [4.015, 5.354, 6.147], [6.361, 6.863, 8.725], [9.177, 10.267, 5.698], [10.07, 7.515, 9.46], [6.617, 3.648, 12.715], [8.077, 5.046, 7.868], [4.136, 4.429, 12.235], [1.267, 1.666, 13.244], [6.892, 1.503, 9.696], [9.577, 8.414, 12.703], [4.168, 7.492, 9.948], [7.926, 8.825, 12.744], [4.194, 1.925, 11.34], [1.88, 8.768, 9.624], [1.62, 4.811, 9.25], [4.184, 5.686, 7.756], [2.982, 8.294, 10.755], [8.884, 2.545, 7.98], [4.571, 6.675, 5.359], [6.017, 2.934, 6.122], [1.333, 4.062, 6.363], [4.513, 0.391, 10.826], [9.859, 6.931, 12.056], [5.701, 8.558, 14.942], [9.927, 9.748, 17.552], [9.097, 10.41, 7.338], [9.777, 6.331, 10.535], [2.568, 8.235, 5.378], [2.013, 0.292, 13.604], [8.727, 3.839, 7.006], [10.121, 9.496, 11.622], [4.574, 0.532, 9.226], [7.56, 3.459, 5.917], [7.148, 10.243, 12.5], [10.188, 4.301, 6.369], [6.572, 10.814, 13.897], [1.618, 2.688, 5.528], [0.97, 7.788, 8.731], [1.825, 6.356, 8.755], [9.732, 0.517, 11.309], [4.386, 8.223, 7.455], [0.226, 1.508, 12.031], [6.209, 0.022, 7.374], [9.748, 0.72, 9.736], [0.701, 8.116, 7.196], [10.209, 9.089, 5.177], [0.243, 5.053, 10.149], [3.24, 3.268, 11.543], [6.171, 10.5, 5.744], [0.667, 1.459, 7.634], [8.221, 6.011, 10.35], [2.618, 3.985, 10.244], [3.461, 9.775, 11.31], [5.818, 1.536, 5.282], [7.659, 10.104, 5.168], [1.819, 3.884, 7.884], [4.148, 8.184, 5.832], [5.887, 1.155, 8.483], [1.2, 8.951, 5.892], [4.926, 4.071, 5.729], [9.696, 1.158, 8.224], [5.078, 9.391, 5.242], [8.851, 3.307, 10.898], [5.231, 4.166, 13.43], [1.77, 10.483, 5.904], [5.759, 2.565, 7.692], [5.009, 7.817, 19.516], [5.163, 2.677, 22.911], [1.162, 9.681, 21.322], [7.55, 4.417, 19.616], [5.031, 1.06, 19.444], [5.958, 9.744, 19.332], [7.828, 7.927, 21.808], [7.763, 6.263, 17.781], [5.165, 6.176, 22.91], [4.019, 0.928, 23.332], [5.018, 6.471, 17.284], [6.462, 7.926, 23.28], [2.272, 6.256, 17.733], [1.164, 6.179, 21.322], [6.413, 9.68, 21.324], [7.317, 4.43, 15.959], [1.21, 4.427, 23.277], [8.938, 2.677, 21.519], [8.941, 6.178, 21.517], [0.909, 3.612, 15.902], [7.548, 8.034, 19.672], [10.292, 0.947, 19.413], [5.035, 4.555, 19.22], [6.213, 6.171, 19.214], [5.193, 5.661, 14.119], [2.298, 0.912, 19.352], [9.269, 4.428, 23.33], [1.048, 6.06, 19.275], [6.41, 2.678, 21.324], [4.021, 7.928, 23.332], [1.928, 9.136, 17.539], [2.306, 7.959, 19.734], [1.159, 2.676, 21.319], [10.414, 2.676, 22.907], [4.018, 4.428, 23.335], [2.392, 4.794, 15.331], [6.46, 4.426, 23.28], [10.417, 9.676, 22.91], [2.102, 2.901, 17.461], [10.414, 6.176, 22.907], [1.212, 0.928, 23.279], [8.651, 4.331, 17.576], [2.578, 4.428, 21.806], [3.691, 9.678, 21.52], [3.678, 1.041, 17.702], [6.413, 6.177, 21.323], [5.503, 0.449, 16.16], [7.266, 9.724, 17.75], [2.255, 4.359, 19.694], [9.271, 0.929, 23.334], [5.165, 9.678, 22.909], [7.828, 0.928, 21.809], [10.263, 4.543, 19.039], [0.897, 9.641, 19.134], [8.649, 8.116, 17.974], [7.574, 0.873, 19.681], [3.688, 2.678, 21.521], [3.692, 6.176, 21.52], [6.093, 2.784, 19.226], [6.461, 0.929, 23.281], [2.577, 0.927, 21.805], [3.514, 7.881, 18.057], [2.869, 8.344, 14.955], [8.94, 9.678, 21.526], [2.579, 7.927, 21.806], [10.026, 2.57, 17.454], [9.27, 7.925, 23.334], [1.212, 7.929, 23.278], [7.827, 4.427, 21.806], [10.303, 7.701, 19.048], [8.794, 0.956, 17.988], [0.909, 2.711, 19.147], [8.23, 0.774, 15.883], [7.192, 2.994, 10.94], [10.239, 8.584, 14.133], [2.189, 2.876, 12.68], [4.877, 2.687, 17.426], [6.408, 4.344, 9.833], [4.434, 9.654, 17.959], [2.563, 7.387, 11.998], [6.533, 2.404, 15.631], [3.026, 6.474, 13.903], [1.12, 9.618, 15.46], [6.582, 6.475, 15.655], [6.977, 9.779, 15.68], [0.502, 2.229, 14.561], [3.664, 4.556, 17.4], [5.865, 10.281, 11.521], [10.048, 4.952, 16.285], [2.822, 0.567, 16.009], [4.065, 10.185, 14.471], [4.828, 3.027, 14.476], [7.48, 2.575, 17.745], [8.066, 8.164, 15.984]]}, "run_times": ["melt and quench of 2 cells with the learned potential PET-MAD, 64 runs (166 atoms): 2,129 to 5,341 s each on 4 vCPUs (AMD EPYC, Intel Xeon).", "r²SCAN relaxation, 128 runs (166 atoms): 112 to 781 s each on 16 vCPUs (AMD EPYC, Intel Xeon).", "HSE06 single point, 4 runs (166 atoms): 390 to 720 s each on 16 vCPUs (AMD EPYC, Intel Xeon)."]}